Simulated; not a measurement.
{"formula": "CaGaO2Br", "space_group": "C2/m", "property": "orbital make-up of the electronic states", "method": {"name": "r²SCAN, with Löwdin's projections of the states", "program": "our DFT code", "known_error": "In our tests on 61 crystals, our DFT code and VASP agreed within 0.05 eV on a centre and 1 point on a share nine times in ten, but another choice of orbitals often changes a share by 10 to 60% of itself, and typically moves a centre by 0.1 eV, or by 0.3 for an early metal's d and 0.7 for a metal's p."}, "notes": ["Our DFT code projects the states on free atoms' orbitals, made orthogonal by Löwdin's method, and our own script averages over energy, so counts and shares are approximate.", "A shell's centre is the mean energy of the middle 80% of its filled states, over all its element's atoms, and its marks are the means around their 10% and 90% points. Its count includes its share of the bonds, so a formally empty shell has one too.", "What a shell has below the lowest energy that is counted, as in the 2s bands of N, O and F, is left out, so its count can be short.", "Energies are from the valence-band top, and states are counted down to −12 eV, or −17 for Ga 4s. A shell may have gaps between its marks, so its centre is a mean and needn't be a level. Weight in a distant band can pull a mark far out, and the centre too.", "The shares of the highest filled and the lowest empty state are means over any states that are degenerate with them. Those within 0.3 eV can differ, since a flatter band nearby can outweigh that state.", "The empty d shell of Ca is projected on for the shares, and not for the counts.", "The d shell of Ca is wide enough to take in part of the neighbours' states, so its weight in the filled states can be too high.", "These states are calculated without spin–orbit coupling, which would split Br 4p.", "The remaining notes are on the crystal's structure and ground state.", "The gap in r²SCAN is typically 20 to 30% too narrow, by our tests."], "caution": "Some of these results are doubtful; see the notes after them.", "structure": {"cell": {"a": 10.032, "b": 3.829, "c": 9.096, "beta": 102.7}, "sites": [["Ca", "4i", 0.1045, 0, 0.2777], ["Ga", "4i", 0.362, 0, 0.0012], ["O", "4i", 0.1867, 0, 0.05], ["O", "4i", 0.476, 0, 0.8497], ["Br", "4i", 0.1625, 0, 0.6274]], "relaxed_in": "r²SCAN", "starting_structure": "a calculated one from the Open Quantum Materials Database"}, "values": {"filled_shells": {"Ga 4s": {"electrons_per_atom": 0.5, "centre_eV": -5.24, "lower_mark_eV": -6.2, "upper_mark_eV": -3.4}, "Ga 4p": {"electrons_per_atom": 0.7, "centre_eV": -3.14, "lower_mark_eV": -4.5, "upper_mark_eV": -1.5}, "O 2p": {"electrons_per_atom": 5.1, "centre_eV": -2.04, "lower_mark_eV": -4.7, "upper_mark_eV": -0.5}, "Br 4p": {"electrons_per_atom": 5.7, "centre_eV": -1.31, "lower_mark_eV": -2.5, "upper_mark_eV": -0.4}}, "shares_within_0.3_eV_of_the_valence_band_top_percent": {"Br 4p": 48, "O 2p": 47, "Ca 3d": 2, "the rest": 2}, "shares_within_0.3_eV_of_the_conduction_band_bottom_percent": {"Ga 4s": 29, "O 2p": 10, "Br 4p": 2, "Ga 4p": 1, "Ca 3d": 1, "the rest": 57}, "shares_of_the_highest_filled_state_percent": {"Br 4p": 98, "Ca 3d": 1}, "shares_of_the_lowest_empty_state_percent": {"Ga 4s": 28, "O 2p": 8, "Ca 3d": 1, "Ga 4p": 1, "the rest": 63}}, "ground_state": {"method": "r²SCAN", "program": "our DFT code", "energy_above_hull_meV_per_atom": 0, "magnetic_order": "none"}, "notes_on_the_results": {"notes": ["The rest of the states lies in shells that aren't named, such as most elements' outer s, or in no orbital, as between the atoms. At the conduction-band bottom it is so large that the named shells are a poor description. Most metals' empty p shells aren't projected on, so their neighbours' counts and shares take in part of that weight."]}, "run_times": {"this_property": ["Our DFT code, r²SCAN single point with density of states, 2 runs (10 atoms, 147 k-points, 1,792-point k-mesh for the density of states): 18 to 52 s each on 16 vCPUs.", "Of these, the runs added for the analysis of the shells (methods run: r²SCAN) used 4.8 vCPU-minutes.", "Of these, the runs added for the analysis of the band edges (methods run: r²SCAN) used 14 vCPU-minutes.", "A calculation may also rest on runs that weren't added for it."]}}